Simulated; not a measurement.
{"formula": "NaH3Se2O6", "space_group": "P2_1/c", "property": "relaxed structure and ground state", "method": {"name": "r²SCAN", "program": "dft", "in_general": "The crystal is relaxed with density functional theory in a plane-wave PAW code, using r²SCAN, a meta-GGA functional, with spin. DFT starts from a learned potential's guess (PET-MAD or PET-OMat) where that lies near the starting structure, and from the starting structure too where the guess goes far. A few collinear magnetic orders are tried wherever a moment survives, and the relaxation keeps the starting symmetry unless such an order lowers it. All this is at 0 K, for perfectly ordered crystals, without zero-point energy, spin–orbit coupling, a Hubbard U or long-range dispersion forces.", "caveats": ["In the real crystal, each H lies in one of two places at random. Here a third of them lie midway between those places, and the rest in one of them."]}, "structure": {"cell": {"a": 5.804, "b": 4.853, "c": 11.564, "beta": 118.19}, "sites": [["Na", "2a", 0, 0, 0], ["H", "2b", 0.5, 0, 0], ["H", "4e", 0.2774, 0.0424, 0.6653], ["Se", "4e", 0.3274, 0.6195, 0.832], ["O", "4e", 0.1463, 0.7089, 0.1936], ["O", "4e", 0.332, 0.6741, 0.4531], ["O", "4e", 0.3519, 0.2099, 0.6415]], "relaxed_in": "r²SCAN", "starting_structure": "a calculated one from the Materials Cloud three-dimensional crystals database, as copied in the data set Massive Atomic Diversity", "before_relaxation": {"space_group": "P2_1/c", "cell": {"a": 5.742, "b": 4.739, "c": 11.572, "beta": 118.09}, "sites": [["Na", "2a", 0, 0, 0], ["H", "2b", 0.5, 0, 0], ["H", "4e", 0.2693, 0.029, 0.672], ["Se", "4e", 0.331, 0.6072, 0.8315], ["O", "4e", 0.1386, 0.7033, 0.1956], ["O", "4e", 0.3416, 0.6914, 0.4582], ["O", "4e", 0.3522, 0.2077, 0.6484]]}}, "values": {"volume_Å3_per_atom": 11.96, "density_g_per_cm3": 3.24, "formation_energy_eV_per_atom": -1.077, "cohesive_energy_eV_per_atom": 3.59, "band_gap_eV": 4.75, "least_direct_gap_eV": 4.9, "magnetic_order": "none"}, "notes_on_the_results": {"notes": ["Relaxed NaH₃Se₂O₆: space group P2_1/c, 24 atoms in the primitive cell, 11.96 Å³ per atom, 3.24 g/cm³", "Neighbours: Na has 6 O (2 at 2.38, 2 at 2.39 and 2 at 2.44 Å) [NaO₆ octahedron, angles 81 to 99°]. H1 has 2 O at 1.21 Å (180° apart). H2 has 1 O at 1.02 Å, and faces 1 O at 1.55 Å (O–H···O 176°). Se has 3 O (1 at 1.66, 1 at 1.71 and 1 at 1.79 Å) [SeO₃ trigonal pyramid]. O1 has 1 H at 1.55 Å on another atom, 1 Se at 1.66 Å and 1 Na at 2.44 Å. O2 has 1 H at 1.21 Å, 1 Se at 1.71 Å and 1 Na at 2.39 Å. O3 has 1 H at 1.02 Å, 1 Se at 1.79 Å and 1 Na at 2.38 Å.", "Formation energy: −1.077 eV per atom, from bcc Na (space group Im-3m), H₂ molecules, trigonal Se (space group P3_121) and O₂ molecules.", "Magnetism: no moments survive from a start with parallel spins.", "Band gap (r²SCAN): 4.75 eV, indirect, from the zone-boundary point k = (0, 0.5, 0.5) to a point near k = (0.5, 0.2, 0). The least direct gap is 4.90 eV, at a point near k = (0.5, 0.24, 0). Here k is in the reciprocal axes of the conventional cell."]}, "run_times": {"this_calculation": ["The learned potential PET-MAD, first guess at the structure, which DFT may not use (24 atoms): 14 s on 4 vCPUs (AMD EPYC).", "r²SCAN single point (24 atoms, 36 k-points, spin-polarised): 12 s on 4 vCPUs (AMD EPYC).", "r²SCAN single point (24 atoms, 128 k-points): 6 s on 16 vCPUs (AMD EPYC).", "r²SCAN relaxation (24 atoms, 36 k-points, 7 steps): 19 s on 16 vCPUs (Intel Xeon).", "r²SCAN single point with band energies, 2 runs (24 atoms, 36 k-points): 4 s (bands at 30 k-points) and 15 s (bands at 92 k-points) on 16 vCPUs.", "Together these used 13 vCPU-minutes."]}}